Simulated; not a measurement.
{"formula": "Ni8Pt2Sb", "space_group": "C2/m", "property": "magnetocrystalline anisotropy and orbital moments", "method": {"name": "r²SCAN with spin–orbit coupling, in the projected form, by second variation, summed by tetrahedra, without the spins' canting", "program": "dft", "known_error": "On 20 ferromagnetic metals in our tests, given their measured structures and orders, it had the measured easy direction for 16 and the anisotropy constant within a factor of two for 10, but another order can reverse its sign. r²SCAN has no unique form for spins that can tilt. On 60 random magnets with small cells, in the DFT code but with smearing, older PAW data and coarser k-meshes, the spin–orbit part in its multicollinear form, which we trust less, differed from the projected form's by a median of 21%, and had the other sign for 6."}, "notes": ["The anisotropy field is 2K/M, the magnetic hardness is √(K/μ₀M²), and the bound on the energy product is for a coercivity as large as that field.", "With so heavy an element, second variation can be a third off a self-consistent result.", "The anisotropy is for 0 K, and includes the dipolar energy. We haven't tested the orbital moments against measurements.", "An element's sites are numbered as they come in the structure.", "The remaining notes are on the crystal's structure and ground state.", "r²SCAN can give a metal moments that are too large, or that the real one lacks, and can choose the wrong order."], "values": {"anisotropy_constant_MJ_per_m3": 4.36, "anisotropy_energy_meV_per_magnetic_atom": 0.46, "easy_axis": "[1 0 0.54]", "hard_axis": "b", "direction_is_clear_of_the_k_point_error": true, "anisotropy_field_T": 28, "magnetic_hardness_parameter": 5.92, "bound_on_the_energy_product_kJ_per_m3": 31, "spin_magnetisation_T": 0.4, "orbital_moments_μB": {"spins along [1 0 0.54]": {"Ni1": 0.04, "Ni2": 0.022, "Ni3": 0.015, "Ni4": 0.036, "Pt": 0.078}, "spins along [0.02 0 1]": {"Ni1": 0.031, "Ni2": 0.036, "Ni3": 0.016, "Ni4": 0.027, "Pt": 0.081}}}, "structure": {"cell": {"a": 13.088, "b": 3.684, "c": 5.797, "beta": 106.01}, "sites": [["Ni", "4i", 0.0884, 0, 0.4582], ["Ni", "4i", 0.1824, 0, 0.9099], ["Ni", "4i", 0.3629, 0, 0.8202], ["Ni", "4i", 0.4567, 0, 0.2819], ["Pt", "4i", 0.2772, 0, 0.3572], ["Sb", "2a", 0, 0, 0]], "relaxed_in": "r²SCAN", "starting_structure": "a calculated one from the Alexandria database"}, "ground_state": {"method": "r²SCAN", "program": "dft", "energy_above_hull_meV_per_atom": 55, "magnetic_order": "ferromagnetic"}, "notes_on_the_results": {"notes": ["Spin–orbit coupling is added to the collinear state by second variation. In r²SCAN the spin moments within atomic spheres are Ni1 0.63, Ni2 0.64, Ni3 0.37, Ni4 0.57, Pt 0.29 μB.", "The easiest direction is [1 0 0.54]. Spins along [0.02 0 1] cost 0.46 meV per magnetic atom more, and along b, the hardest, 0.60. The barrier between the first two is K = 4.36 MJ/m³, to within about 0.12 from the k-points and how they are summed.", "In meV per magnetic atom, the energy along [0.02 0 1] less that along [1 0 0.54] is made of +0.45 from spin–orbit coupling in second variation with smearing, +0.01 from removing the smearing and +0.00 from the dipolar fields between the atoms (without a sample's shape). Half the change in each element's spin–orbit energy is Ni +0.05, Pt +0.38, Sb +0.00. That splits what two elements cause together equally between them, and would add up to the first part if second order were exact.", "Orbital moments are means over a site's atoms, projected on orthogonalised (Löwdin) atomic orbitals, in second variation, and positive where parallel to the atom's spin.", "The dipolar part is summed over the spin density of the run without spin–orbit coupling. It leaves out each atom's field on itself, taking an atom to be all the points that lie nearest to it.", "In its projected form, r²SCAN sees the spin density only along the direction that is being tested, so a tilt of the spins away from that direction has no exchange field. Symmetry lets the spins cant when they lie along some of these directions. The projected form leaves out the energy of that canting, which can exceed the whole anisotropy, and reverse its sign.", "The finest k-mesh has 2,688 points. The directions' energies are summed on it by tetrahedra, which have no smearing but converge more slowly with the k-mesh. The density, the spin and orbital moments and the elements' shares have a Gaussian smearing of 0.1 eV. The PAW data and the cutoff, of 627 eV, are the defaults of the DFT code."]}, "run_times": {"this_property": ["r²SCAN single point (11 atoms, 336 k-points, spin-polarised): 92 s on 8 vCPUs (Intel Xeon).", "NumPy and SciPy, dipolar sum over the spin density: 8 s on 8 vCPUs (Intel Xeon).", "r²SCAN single point with force-theorem magnetic anisotropy, continued from the converged state (11 atoms, 336 k-points, 2,688-point k-mesh for the non-self-consistent bands, spin-polarised): 17 min on 8 vCPUs (Intel Xeon).", "Together these used 2.5 vCPU-hours."]}}